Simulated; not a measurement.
{"formula": "DyVO4", "space_group": "I4_1/amd", "property": "the f ion's valence, multiplet and levels, and the gap that they leave", "method": {"name": "the Hubbard-I limit, starting from the crystal as relaxed in r²SCAN", "program": "Elk 10.2.4; Quantum ESPRESSO 7.5 for the free ion's tabulated level and orbital", "run_in": "PBEsol", "as_run": ["Hubbard-I limit, from all-electron PBEsol without spin in Elk, with Dy's 4f electrons held in its core. The model omits their mixing with the bands, and their crystal field. The count is changed on every Dy at once, so a dilute one's levels may differ."], "by_quantity": ["effective moment of the f ion: the free ion's multiplets, at 300 K", "position of the lowest empty 4f level, valence of the f ion: Hubbard-I limit"], "in_general": "All-electron PBEsol holds the f electrons in the core. Half an electron more or fewer gives the energy to gain or lose one. The free ion's multiplets are added, scaled to the lanthanides' measured spectra and ionisation energies (NIST). Mixing, crystal field and relaxation are left out. The loss energy is within 0.4 eV of EuO's and Ce₂O₃'s measured gaps, the gain energy 1 eV under Eu₂O₃'s (arXiv:1203.6771, cond-mat/0503667). Elk gives the crystal's levels, Quantum ESPRESSO the free ion's level and orbital, and TRIQS its multiplets. Our own scripts integrate the orbital's repulsion, add these up and choose the valence.", "caveats": ["PBEsol puts the filled bands too high.", "The f level, and any gap that it sets, moves by about 0.3 eV with the size of the sphere in which the f electrons are held.", "Our PAW files hold the 4f electrons of Dy in the core, as those of a trivalent ion, so its 4f moments and levels are left out unless a method treats that shell by name."]}, "notes": ["Hubbard-I limit, from all-electron PBEsol without spin in Elk, with Dy's 4f electrons held in its core. The model omits their mixing with the bands, and their crystal field. The count is changed on every Dy at once, so a dilute one's levels may differ."], "structure": {"origin_choice": 2, "cell": {"a": 7.121, "c": 6.269}, "sites": [["Dy", "4a", 0, 0.75, 0.125], ["V", "4b", 0, 0.25, 0.375], ["O", "16h", 0, 0.066, 0.2007]], "relaxed_in": "r²SCAN", "starting_structure": "a measured one from the Crystallography Open Database"}, "values": {"f_ion's_valence_in_the_Hubbard-I_limit": 3, "energy_to_lift_an_f_electron_into_the_empty_bands_in_the_Hubbard-I_limit_in_eV": 5.4, "energy_to_bring_an_electron_from_the_filled_bands_into_the_f_shell_in_the_Hubbard-I_limit_in_eV": 6.0, "gap_in_the_Hubbard-I_limit_where_it_is_zero_or_a_4f_level_sets_it_in_eV": null, "PBEsol_gap_of_the_bands_other_than_f_at_the_valence_in_the_Hubbard-I_limit_in_eV": 3.0, "free_f_ion's_effective_moment_at_300_K_in_μB": 10.6}, "notes_on_the_results": {"notes": ["Dy is trivalent here, with nine 4f electrons. For each Dy, it would cost 5.4 eV to lift one into the empty bands and 6.0 eV to bring one in from the filled bands.", "With trivalent Dy, the other bands have a gap of 3.0 eV, which PBEsol usually makes 1 to 2 eV too small. PBEsol puts the filled bands too high. With Eu³⁺ filling the cells of 15 hosts, the cost of gaining an electron came out 0.2 to 2 eV under the peak of its charge-transfer absorption in them (Dorenbos, J. Mater. Chem. C 11, 8129, 2023), and least so beside Ti, V or S. The 4f levels lie outside that gap, though they may lie just inside the true one.", "The cost of lifting an electron can lie well above the absorption edge where the empty bands are another cation's, and in some compounds of Ce and Pr.", "Before rounding, the two costs add up to 11.4 eV. Of that, 3.0 eV is the bands' gap, and −0.7 eV comes from Hund's rules and spin–orbit coupling. The other 9.2 eV is mostly the screened repulsion U between evenly spread 4f electrons, and partly the Fermi level's shift as the other bands fill or empty.", "The free ion's ground multiplet is ⁶H15/2, with g = 1.32 and a saturated moment of 9.9 μB, and the next lies 439 meV higher. Its effective moment at 300 K is 10.6 μB.", "Leaving the ion in an excited multiplet gives further strong peaks, which cost up to 5.1 eV more in photoemission (3.2 for the strongest peak), and up to 2.7 eV more in inverse photoemission."]}, "run_times": {"this_calculation": ["Elk, PBEsol all-electron ground state with f electrons in the core, 3 runs (12 atoms): 1.9 to 2.4 min each on 16 vCPUs, summing to 6.6 min."]}}